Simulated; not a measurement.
{"formula": "Pt3CuAg2", "space_group": "P-3m1", "property": "surface energy and work function", "of": {"face": "(1 0 -1 1)", "termination": "half a plane of Pt, with Ag at 0.38 Å, Pt at 0.75 Å and Cu at 1.18 Å beneath it as cut"}, "method": {"name": "r²SCAN on a slab", "program": "dft", "known_error": "In our r²SCAN tests, work functions were 0.2 eV too low on average and up to 0.7 (37 faces of 16 crystals), and five elements' mean surface energies within 21% of measurement; compounds' are untested."}, "notes": ["The surface stress is rough: in our test on one face of a metal, it went from 0.8 to 1.9 N/m with the mesh and the thickness.", "The cut leaves half of one plane on each side, and a face that ends in a whole plane can have very different values.", "The slab is bare and stoichiometric. A learned potential (PET-OMat) chose its cut and starting positions, from which r²SCAN relaxed it. A reconstruction may have been missed, and no other thickness was tried.", "The values leave out spin–orbit coupling."], "values": {"surface_energy_J_per_m2": 1.52, "work_function_eV": 4.96, "tensile_surface_stress_averaged_over_directions_N_per_m": 2.1, "outer_atoms_move_out_from_slab_middle_A": {"Pt": -0.23}}, "structure": {"cell": {"a": 2.773, "c": 13.713}, "sites": [["Pt", "1a", 0, 0, 0], ["Pt", "2d", "1/3", "2/3", 0.3488], ["Cu", "1b", 0, 0, 0.5], ["Ag", "2d", "1/3", "2/3", 0.8259]], "relaxed_in": "r²SCAN", "starting_structure": "a calculated one from the Open Quantum Materials Database", "slab": {"atoms": 60, "thickness_A": 11.8, "surface_cell": {"a": 2.77, "b": 27.84, "gamma": 90.0}}}, "ground_state": {"method": "r²SCAN", "program": "dft", "energy_above_hull_meV_per_atom": 4, "magnetic_order": "none"}, "notes_on_the_results": {"notes": ["The cut breaks 15.5 Pt–Pt (2.77 Å), 13.0 Pt–Ag (2.88 Å), 10.4 Ag–Ag (2.77 Å), 5.2 Cu–Cu (2.77 Å) and 5.2 Pt–Cu (2.62 Å) bonds per nm², for the two new faces together.", "Another cut of this face gives 1.56 J/m², as the mean of its two sides.", "Another cut of this face gives 1.53 J/m²."]}, "run_times": {"this_property": ["The learned potential PET-OMat, first guess at the structure, which DFT may not use (6 atoms): 8 s on 4 vCPUs (AMD EPYC).", "The learned potential PET-OMat, screening and relaxations of candidate slabs, 3 runs (at most 112 atoms): from 36 s (1 face) to 2.5 min (14 faces) on 16 vCPUs, summing to 4.0 min.", "r²SCAN relaxation in a fixed cell, 2 runs (6 atoms, 169 k-points, cell with vacuum, 4 steps): 11 to 13 s each on 4 vCPUs (Intel Xeon).", "r²SCAN relaxation in a fixed cell, 4 runs (cell with vacuum, 4 steps): from 30 s (30 atoms, 39 k-points) to 5.3 min (60 atoms, 26 k-points) on 16 vCPUs (Intel Xeon), summing to 11 min.", "r²SCAN single point, 5 runs (6 atoms): from 14 s (400 k-points, cell with vacuum) to 91 s (2,240 k-points) on 4 vCPUs (Intel Xeon), summing to 3.8 min.", "r²SCAN single point, 5 runs: from 50 s (30 atoms, 80 k-points, cell with vacuum) to 2.4 min (60 atoms, 40 k-points, cell with vacuum) on 16 vCPUs (Intel Xeon), summing to 7.9 min.", "Together these used 6.3 vCPU-hours.", "These runs were for 6 cuts of its faces together."]}}